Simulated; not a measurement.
{"formula": "Pr2TiO5", "space_group": "Pnma", "property": "lattice thermal conductivity", "of": {"temperature_K": 600}, "method": {"name": "the phonons' Boltzmann equation with three-phonon, four-phonon and isotope scattering, and wave-like tunnelling between branches, on forces from r²SCAN", "program": "Our DFT code, phono3py 4.13 and FourPhonon 1.3, with our own scripts for the force constants", "known_error": "In our test of r²SCAN near 300 K on 7 crystals with such strongly damped phonons, it was typically a factor of 1.4 from the measured value, and mostly too low."}, "notes": ["The crystal is taken as perfectly ordered, and any mixing of its elements on one kind of site, as in a solid solution, would usually lower the conductivity, and greatly if their masses differ widely.", "The conductivity is a mean over directions, for the perfect lattice as it is at 0 K, whether or not that survives to this temperature.", "The force constants were fitted to the forces in 46 randomly displaced supercells, with Born charges found by perturbation theory in our DFT code with r²SCAN.", "The strongest bonds set the cubic forces' share, which says little of a loosely held atom.", "The carriers' medians are weighted by the heat that each mode carries, and that of the free path needn't be the product of the other two. These medians follow whichever modes still carry the heat, so more scattering can raise them.", "The carriers' speed along a direction is only its part that way, and the figures that name no direction are of the mean.", "Branches are counted from the lowest at each wavevector.", "The phonons' mesh has 165 wavevectors, and a listed mode's share of the heat is that of all its equivalent wavevectors together. The modes nearest Γ also stand for the longer waves that the mesh misses, so their shares, and those of the lowest frequencies, depend on the mesh.", "Tunnelling between branches is in the conductivity, and is left out of the shares of the heat and of the medians.", "The 4f levels of Pr, which scatter phonons and hold heat in a real crystal, are left out.", "An element's sites are numbered in the order in which the structure lists them.", "Wavevectors q are in the reciprocal axes of the conventional cell.", "Our tests of these vibrations against measurement had no crystal with a partly filled 4f shell in the core.", "The remaining notes are on the crystal's structure and ground state.", "Pr is calculated as trivalent, with its 4f electrons held in the core, so their moment and levels are left out. Its PAW file is pslibrary's, regenerated with an added f projector that was set by agreement with VASP.", "Pr's filled 4f level can really lie above the anions' bands, and narrow the gap greatly.", "The gap in r²SCAN is usually too narrow, unless a real 4f level lies inside it."], "caution": "Some of these results are doubtful; see the notes after them.", "values": {"conductivity_W_per_m_K": 2.6, "conductivity_by_axis_W_per_m_K": {"a": 2.1, "b": 3.9, "c": 1.9}, "isotopically_pure_conductivity_W_per_m_K": 2.6, "conductivity_in_100_nm_grains_W_per_m_K": 2.1, "conductivity_by_axis_within_one_100_nm_grain_W_per_m_K": {"a": 1.7, "b": 3.2, "c": 1.6}, "frequency_below_which_heat_is_carried_in_100_nm_grains_cm-1": {"50%": 67, "90%": 326}, "percent_of_heat_by_the_lowest_three_branches_in_100_nm_grains": 52, "lattice_thermal_diffusivity_mm2_per_s": 1.0, "isochoric_heat_capacity_MJ_per_m3_K": 2.55, "heat_carriers": {"median_free_path_nm": 15, "median_speed_km_per_s": 2.9, "median_lifetime_ps": 5.1, "percent_of_heat_capacity_that_carries_half_the_heat": 0.55}, "heat_carriers_along_the_best_direction": {"median_speed_km_per_s": 2.6, "median_lifetime_ps": 4.2, "percent_of_heat_capacity_that_carries_half_the_heat": 0.54}, "heat_carriers_along_the_worst_direction": {"median_speed_km_per_s": 2.4, "median_lifetime_ps": 8.8, "percent_of_heat_capacity_that_carries_half_the_heat": 0.11}, "frequency_below_which_heat_is_carried_cm-1": {"50%": 55, "90%": 242}, "percent_of_heat_by_frequency_cm-1": {"0 to 50": 47, "50 to 100": 30, "100 to 150": 8, "150 to 200": 4, "200 to 250": 2, "250 to 300": 1, "300 to 350": 1, "350 to 400": 1, "400 to 450": 1, "over 450": 4}, "percent_of_heat_by_branch": {"1": 20, "2": 30, "3": 13, "4": 3, "5": 2, "6": 3, "7 to 96": 29}, "modes_that_carry_the_most_heat": [{"branch": 2, "at": "q = (0, 1/11, 0)", "equivalent_wavevectors": 2, "frequency_cm-1": 29, "speed_km_per_s": 3.6, "lifetime_ps": 56, "percent_of_heat": 7.0}, {"branch": 3, "at": "q = (1/5, 0, 0)", "equivalent_wavevectors": 2, "frequency_cm-1": 34, "speed_km_per_s": 5.4, "lifetime_ps": 25, "percent_of_heat": 5.0}, {"branch": 2, "at": "q = (0, 0, 1/3)", "equivalent_wavevectors": 2, "frequency_cm-1": 35, "speed_km_per_s": 3.4, "lifetime_ps": 31, "percent_of_heat": 4.6}, {"branch": 2, "at": "q = (1/5, 1/11, 0)", "equivalent_wavevectors": 4, "frequency_cm-1": 34, "speed_km_per_s": 3.4, "lifetime_ps": 24, "percent_of_heat": 4.2}, {"branch": 2, "at": "q = (1/5, 0, 1/3)", "equivalent_wavevectors": 4, "frequency_cm-1": 40, "speed_km_per_s": 3.2, "lifetime_ps": 13, "percent_of_heat": 2.6}, {"branch": 1, "at": "q = (1/5, 1/11, 0)", "equivalent_wavevectors": 4, "frequency_cm-1": 31, "speed_km_per_s": 3.0, "lifetime_ps": 18, "percent_of_heat": 2.6}, {"branch": 1, "at": "q = (0, 1/11, 0)", "equivalent_wavevectors": 2, "frequency_cm-1": 28, "speed_km_per_s": 3.6, "lifetime_ps": 20, "percent_of_heat": 2.5}, {"branch": 3, "at": "q = (1/5, 1/11, 0)", "equivalent_wavevectors": 4, "frequency_cm-1": 60, "speed_km_per_s": 5.5, "lifetime_ps": 4.5, "percent_of_heat": 2.2}], "heat_capacity_weighted_anharmonic_linewidth_percent_of_frequency": 6.0, "cubic_forces_at_classical_thermal_displacements_percent_of_harmonic": 20, "four_phonon_percent_of_heat_carrying_phonons_scattering": 10, "tunnelling_percent_of_conductivity": 27}, "structure": {"cell": {"a": 10.866, "b": 3.878, "c": 11.531}, "sites": [["Pr", "4c", 0.1031, 0.25, 0.2186], ["Pr", "4c", 0.138, 0.25, 0.5562], ["Ti", "4c", 0.1852, 0.25, 0.8744], ["O", "4c", 0.0264, 0.25, 0.8392], ["O", "4c", 0.2229, 0.25, 0.0338], ["O", "4c", 0.2641, 0.25, 0.3772], ["O", "4c", 0.2695, 0.25, 0.7299], ["O", "4c", 0.4907, 0.25, 0.1036]], "relaxed_in": "r²SCAN", "starting_structure": "a calculated one from the Materials Project"}, "ground_state": {"method": "r²SCAN", "program": "our DFT code", "energy_above_hull_meV_per_atom": 0, "magnetic_order_without_4f_moments": "none"}, "notes_on_the_results": {"notes": ["The conductivity would be 9% higher without four-phonon scattering, and 1% lower in the relaxation-time approximation.", "Our own correction for the longest sound waves, which phono3py's mesh samples poorly, gives 12% of the conductivity.", "The grains' walls are taken to scatter every phonon. The conductivity in grains includes 0.71 W/(m K) of tunnelling, which was calculated again with the walls' scattering added to the modes' widths. The values by axis within one grain include tunnelling.", "Tunnelling isn't calculated again for the mean values without four-phonon scattering and with one isotope of each element, but is held at 0.71 W/(m K).", "By the fitted force constants, the lowest optical mode at Γ is 61 cm⁻¹, with 67% of its kinetic energy on Pr (35% on Pr1 and 32% on Pr2) and 26% on O (18% on O1); and the lowest mode of the waves that double the cell, at q = (0, 0, 1/2), is 43 cm⁻¹, moving the atoms mostly along a, with 68% of its kinetic energy on Pr (37% on Pr1 and 31% on Pr2), 20% on O and 12% on Ti. A mode can be low because its atoms are heavy, so these shares needn't show which atom is held most loosely.", "At 600 K its phonons are strongly damped. Heat then also shifts their frequencies, which is left out, and can change the value by a third or more.", "A separate calculation of its harmonic spectrum, by frozen waves, found no imaginary mode at its own wavevectors."]}, "run_times": {"this_property": ["Drawing of randomly displaced supercells: 2 s on 4 vCPUs (Intel Xeon).", "Our DFT code, r²SCAN single point, 50 runs: from 12 s (160 atoms, 1 k-point) to 83 s (160 atoms, 2×2×2 k-mesh) on 16 vCPUs (AMD EPYC), summing to 24 min.", "Our DFT code, r²SCAN DFPT permittivity and Born charges with their ground state (32 atoms, 20 k-points, 80-point k-mesh for the field's response in a reduced basis): 5.0 min on 16 vCPUs (AMD EPYC).", "phono3py and FourPhonon, phonon Boltzmann transport with three-phonon scattering and randomly sampled four-phonon processes, after a fit of force constants to given forces (32 atoms, 165 three-phonon q-points): 7.8 min on 16 vCPUs (AMD EPYC).", "Together these used 9.9 vCPU-hours."]}}